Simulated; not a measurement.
{"formula": "RaCrTeO6", "space_group": "C2", "property": "relaxed structure and formation energy", "method": {"name": "r²SCAN", "program": "dft", "known_error": "On oxides and halides in our tests, it missed measured formation enthalpies by 0.07 eV per atom and volumes by 1% on average."}, "notes": ["DFT took every step of the relaxation. No distortion of lower symmetry was looked for, except any that an order of spins or orbitals brings, so the crystal may be unstable against one.", "The values with spin–orbit coupling rest on a further run, with no atom moved and the spins started along c. All the others leave it out.", "The hull is built from a list of measured and predicted phases of these elements, in the same method. Most of those were relaxed by a learned potential and then loosely by DFT, which in a few left the potential's cell as it was.", "In our tests the cohesive energies of 22 transition metals missed by 0.4 eV per atom on average, and a compound carries its elements' errors in proportion.", "A label such as O1 counts that element's sites, in the structure's order.", "Our list of phases has no other structure of this formula, so none was compared.", "Nearly all the compounds of Ra from which the hull is built are copies of like elements' compounds, so a missing competing phase is likelier than usual.", "Radium has no stable isotope, so this crystal is radioactive.", "Its gap is called direct or indirect in the zone of the magnetic cell, which is twice as large as the crystal's primitive cell and folds its bands.", "r²SCAN can choose the wrong magnetic order, or give one to a crystal that really has none."], "caution": "Some of these results are doubtful; see the notes after them.", "values": {"formation_energy_eV_per_atom": -2.021, "energy_above_hull_meV_per_atom": 46, "cohesive_energy_eV_per_atom": 4.72, "band_gap_eV": 0.91, "gap_is_direct": false, "least_direct_gap_eV": 0.92, "density_g_per_cm3": 6.05, "volume_Å3_per_atom": 15.31, "magnetic_order": "antiferromagnetic", "kind_of_order_is_decided_in_this_method": true, "net_moment_μB_per_formula_unit": 0.0, "formation_energy_with_spin_orbit_eV_per_atom": -2.013, "band_gap_with_spin_orbit_eV": 0.91, "dimensions_of_bonding": 3, "is_polar": true, "nearest_neighbours_Å": {"Cr–O": 1.85, "Te–O": 1.92, "Ra–O": 2.76}, "neighbours": {"Ra": "6 O (2 at 2.76, 2 at 2.77 and 2 at 2.81 Å) [RaO₆ octahedron, angles 78 to 103°; 4 more O at 3.58 to 3.64 Å]", "Cr": "6 O (2 at 1.85 and 4 at 1.96 Å) [CrO₆ octahedron, angles 77 to 107°]", "Te": "6 O (4 at 1.92 and 2 at 1.97 Å) [TeO₆ octahedron, angles 78 to 102°]", "O1": "1 Te at 1.92 Å, 1 Cr at 1.96 Å (Te–O–Cr 102°) and 1 Ra at 2.77 Å", "O2": "1 Te at 1.92 Å, 1 Cr at 1.96 Å (Te–O–Cr 100°) and 1 Ra at 2.76 Å", "O3": "1 Cr at 1.85 Å, 1 Te at 1.97 Å (Cr–O–Te 102°) and 1 Ra at 2.81 Å"}, "lowest_mixture_of_other_formulas": [{"formula": "RaCrO4", "space_group": "Pnma", "share_of_atoms": 0.4, "formation_energy_eV_per_atom": -2.555, "structure_is_by_analogy": true}, {"formula": "RaTe2O6", "space_group": "Cmcm", "share_of_atoms": 0.4, "formation_energy_eV_per_atom": -1.669, "structure_is_by_analogy": true}, {"formula": "Cr2TeO6", "space_group": "P4_2/mnm", "share_of_atoms": 0.2, "formation_energy_eV_per_atom": -1.886}], "energy_above_that_mixture_meV_per_atom": 46}, "structure": {"cell": {"a": 5.231, "b": 8.843, "c": 5.957, "beta": 91.23}, "sites": [["Ra", "2a", 0, 0, 0], ["Cr", "2b", 0, 0.6733, 0.5], ["Te", "2b", 0, 0.3316, 0.5], ["O", "4c", 0.105, 0.4995, 0.6839], ["O", "4c", 0.1962, 0.1942, 0.6844], ["O", "4c", 0.1969, 0.7973, 0.6843]], "relaxed_in": "r²SCAN", "before_relaxation": {"source": "a guess, made by putting other elements into another crystal's structure, with its cell estimated from like compounds, by learned potentials and a fit to DFT's volumes", "space_group": "C2", "cell": {"a": 5.247, "b": 8.936, "c": 5.842, "beta": 90.96}, "sites": [["Ra", "2a", 0, 0, 0], ["Cr", "2b", 0, 0.6731, 0.5], ["Te", "2b", 0, 0.3318, 0.5], ["O", "4c", 0.1092, 0.4997, 0.6882], ["O", "4c", 0.1938, 0.1928, 0.6896], ["O", "4c", 0.1945, 0.8015, 0.6879]]}}, "notes_on_the_results": {"notes": ["Through its 6 O, Ra shares corners with 6 Cr and 6 Te. Through its 6 O, Cr shares edges with 3 Te, and corners with 6 Ra. Through its 6 O, Te shares edges with 3 Cr, and corners with 6 Ra.", "The formation energy is relative to bcc Ra, antiferromagnetic bcc Cr, trigonal Te and O₂ molecules.", "The relaxed crystal is itself among the listed phases, one built by analogy with a form of BaCrTeO₆.", "Without a U, the gap in r²SCAN of a compound with moments on an open d shell can be several times too narrow."]}, "run_times": {"relaxation_and_ground_state": ["r²SCAN single point, 10 runs: from 18 s (9 atoms, 96 k-points, light settings) to 61 s (9 atoms, 128 k-points, spin-polarised, light settings) on 4 vCPUs (Intel Xeon), summing to 8.4 min.", "r²SCAN single point, 3 runs (spin-polarised): from 18 s (18 atoms, 48 k-points, light settings) to 33 s (9 atoms, 384 k-points) on 16 vCPUs (Intel Xeon), summing to 79 s.", "r²SCAN relaxation, 4 runs (spin-polarised): from 52 s (9 atoms, 320 k-points, 2 steps) to 6.1 min (18 atoms, 150 k-points, 4 steps) on 16 vCPUs (Intel Xeon), summing to 11 min.", "r²SCAN single point with band energies, 3 runs (18 atoms, spin-polarised): from 67 s (60 k-points, bands at 14 k-points) to 3.5 min (150 k-points, bands at 251 k-points) on 16 vCPUs (Intel Xeon), summing to 7.2 min.", "r²SCAN+SOC single point with band energies (18 atoms, 60 k-points, bands at 14 k-points): 3.3 min on 16 vCPUs (AMD EPYC).", "Together these used 6.5 vCPU-hours."]}}